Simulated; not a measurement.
{"formula": "Y2AsP", "space_group": "R-3m", "property": "optical response and colour of a metal", "method": {"name": "r²SCAN", "program": "dft", "known_error": "In our tests on 21 metals, its reflectance near 633 nm missed the measured one by 4 percentage points in the median, but by 19 to 28 in copper, TiN and AuAl₂, and in an earlier test by 38 in VN."}, "notes": ["The spectrum is that of independent particles, without local fields or spin–orbit coupling. The free electrons' damping isn't calculated, but taken as 0.1 eV. The transitions between bands are smeared by 0.1 eV, and their lifetimes, which would smooth peaks and dips, are left out.", "A reflectance is a flat surface's at normal incidence, and the colour is that of its mirror reflection in daylight. They and ε are means over polarisations. The film is free-standing and has that mean ε, and the sunlight is AM1.5G. The sphere is far smaller than the wavelength, and a value for a range is a mean over photon energy.", "The lowest plasmon is taken as the first energy at which ε₁ rises through zero with an ε₂ under 2, or under 5 if that zero is sharp. The strongest peak of energy loss can lie far higher. Over 8 eV ε₁ often grazes zero, so the plasmon can be many eV wide, and another zero could have counted. Its energy hasn't been tested against measurement."], "values": {"unscreened_plasma_energy_of_free_electrons_eV": 1.76, "polarisation_of_plasmon_and_onset": "none, as they are those of the mean ε", "lowest_plasmon_eV": 10.91, "interband_onset_eV": null, "reflectance_percent": {"450 nm": 35, "550 nm": 35, "633 nm": 37, "650 nm": 37}, "permittivity_at_633_nm": {"ε1": 8.0, "ε2": 10}, "interband_ε2": {"0.5 eV": 0.63, "0.75 eV": 0.45, "1 eV": 6.6, "1.25 eV": 10, "1.5 eV": 12, "2 eV": 10, "3 eV": 8.9, "5 eV": 8.8}, "colour_CIELAB": {"L*": 66, "a*": 2, "b*": 1, "C*": 2}, "sunlight_absorbed_by_an_opaque_piece_percent": 63, "daylight_through_a_10_nm_film_percent": 41, "width_of_hyperbolic_range_eV": 0.0, "absorption_of_a_small_sphere_in_water_um2_per_um3": {"400 to 700 nm": 12, "700 to 1350 nm": 4.0}, "mean_interband_ε2_from_800_to_2500_nm": 6.1}, "structure": {"cell": {"a": 4.067, "c": 19.942}, "sites": [["Y", "6c", 0, 0, 0.248], ["As", "3a", 0, 0, 0], ["P", "3b", 0, 0, 0.5]], "relaxed_in": "r²SCAN", "starting_structure": "a calculated one from the Alexandria database"}, "ground_state": {"method": "r²SCAN", "program": "dft", "energy_above_hull_meV_per_atom": 3, "magnetic_order": "none"}, "notes_on_the_results": {"notes": ["The mean ε₁ first rises through zero at 0.46 eV, but with an ε₂ of 3.9 that is too damped to count as a plasmon. With such a loss a zero counts only if its width is under a fifth of its energy, and this one's width is 0.11 eV, which depends on the assumed damping. The lowest zero that is sharp, or has little loss, is the plasmon at 10.91 eV.", "Up to 8 eV, the mean ε₂ of the transitions between bands has local peaks of 12 at 1.6 eV and 9.8 at 4.3 eV. It is already over 1 at 0.3 eV, the lowest energy that is looked at, so no onset is given. But it falls under 1 higher up. Counting only energies below 5 eV, it stays there longest from 0.45 eV, and that stretch ends at 0.80 eV. A clear window, in which it stays under 1 just above the plasmon, is looked for only where the plasmon lies under 5 eV.", "The absorption of a small sphere of it in water has no strong, clear peak between 0.5 and 5 eV, but rises to 43 μm² per μm³ by 5 eV. The sphere's plasmon needs ε₁ near −3.5 and a small ε₂."]}, "run_times": {"this_property": ["r²SCAN single point with independent-particle optics (4 atoms, 784 k-points, 60 bands, k·p interpolation between the k-points): 38 s on 4 vCPUs (AMD EPYC)."]}}